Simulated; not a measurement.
{"formula": "Y3Mg3RhPtCu", "space_group": "P-6", "property": "surface energy and work function", "of": {"face": "(1 1 -2 0)", "terminations": ["half a plane of Mg, with 2 Y at 0.26 Å beneath it as cut", "half a plane of Mg, with 2 Mg at 1.00 Å beneath it as cut"]}, "method": {"name": "r²SCAN on a slab", "program": "dft", "known_error": "In our r²SCAN tests, work functions were 0.2 eV too low on average and up to 0.7 (37 faces of 16 crystals), and five elements' mean surface energies within 21% of measurement; compounds' are untested."}, "notes": ["The surface stress is rough: in our test on one face of a metal, it went from 0.8 to 1.9 N/m with the mesh and the thickness.", "The cut leaves half of one plane on each side, and a face that ends in a whole plane can have very different values.", "The slab's two sides differ, so its energy and stress are their means, and any pair of numbers is in the order of the terminations.", "The slab is bare and stoichiometric. A learned potential (PET-OMat) chose its cut and starting positions, from which r²SCAN relaxed it, with its middle held. A reconstruction may have been missed, and no other thickness was tried.", "The values leave out spin–orbit coupling."], "values": {"mean_surface_energy_J_per_m2": 1.18, "work_function_eV": [2.96, 3.3], "mean_tensile_surface_stress_averaged_over_directions_N_per_m": 1.4, "outer_atoms_move_out_from_slab_middle_A": [{"Mg": 0.03}, {"Mg": -0.1}]}, "structure": {"cell": {"a": 7.417, "c": 3.955}, "sites": [["Y", "3j", 0.0799, 0.3278, 0], ["Mg", "3k", 0.4234, 0.3344, 0.5], ["Rh", "1b", 0, 0, 0.5], ["Pt", "1d", "1/3", "2/3", 0.5], ["Cu", "1e", "2/3", "1/3", 0]], "relaxed_in": "r²SCAN", "starting_structure": "a calculated one from the Open Quantum Materials Database", "slab": {"atoms": 54, "thickness_A": 11.1, "surface_cell": {"a": 3.95, "b": 25.69, "gamma": 90.0}}}, "ground_state": {"method": "r²SCAN", "program": "dft", "energy_above_hull_meV_per_atom": 1, "magnetic_order": "none"}, "notes_on_the_results": {"notes": ["The cut breaks 21.6 Y–Mg (3.21 to 3.35 Å), 3.9 Y–Pt (3.01 Å), 3.9 Y–Rh (2.95 Å), 3.0 Mg–Pt (2.86 Å), 3.0 Mg–Rh (2.87 Å), 2.0 Mg–Cu (2.68 Å), 2.0 Mg–Mg (3.13 Å) and 2.0 Y–Cu (3.09 Å) bonds per nm², for the two new faces together.", "Another cut of this face gives 1.13 J/m², as the mean of its two sides."]}, "run_times": {"this_property": ["The learned potential PET-OMat, first guess at the structure, which DFT may not use (9 atoms): 8 s on 4 vCPUs (Intel Xeon).", "The learned potential PET-OMat, screening and relaxations of candidate slabs, 3 runs (at most 112 atoms): from 26 s (1 face) to 4.1 min (12 faces) on 16 vCPUs (AMD EPYC), summing to 5.3 min.", "r²SCAN relaxation in a fixed cell, 5 runs (cell with vacuum): from 28 s (27 atoms, 25 k-points, 5 steps) to 5.3 min (54 atoms, 20 k-points, 4 steps) on 16 vCPUs (Intel Xeon), summing to 9.4 min.", "r²SCAN single point, 10 runs: from 12 s (9 atoms, 1,088 k-points) to 2.6 min (54 atoms, 42 k-points, cell with vacuum) on 16 vCPUs (Intel Xeon), summing to 12 min.", "Together these used 7.0 vCPU-hours.", "These runs were for 5 cuts of its faces together."]}}